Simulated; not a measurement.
{"formula": "ScHfZnGa", "space_group": "F-43m", "property": "plasma frequency and Fermi velocity", "method": {"name": "r²SCAN", "program": "The DFT code and BoltzTraP2 26.3.1", "known_error": "In our tests on 28 metals, its plasma frequencies missed the measured ones by 13% in the median and were mostly too high, most of all in the magnets Fe and FeSn, at 1.7 and 2.6 times the measured."}, "notes": ["BoltzTraP2 interpolated the bands from 256 irreducible k-points. The sums over the Fermi surface are at 300 K, without spin–orbit coupling. The plasma frequency is Drude's, unscreened. All electrons are taken to have one mean free path λ, which isn't calculated. Correlations that make electrons heavier are left out."], "values": {"plasma_frequency_eV": 3.05, "rms_fermi_velocity_1e5_m_per_s": 3.9, "resistivity_times_mean_free_path_1e-16_ohm_m2": 23.1}, "structure": {"cell": {"a": 6.606}, "sites": [["Sc", "4a", 0, 0, 0], ["Hf", "4b", 0.5, 0.5, 0.5], ["Zn", "4c", 0.25, 0.25, 0.25], ["Ga", "4d", 0.75, 0.75, 0.75]], "relaxed_in": "r²SCAN", "starting_structure": "a calculated one from the Alexandria database"}, "ground_state": {"method": "r²SCAN", "program": "dft", "energy_above_hull_meV_per_atom": 100, "magnetic_order": "none"}, "notes_on_the_results": {"notes": ["On their own k-mesh, these sums have 0.42 states per eV and atom at the Fermi level."]}, "run_times": {"this_property": ["r²SCAN single point with band energies, 5 runs (4 atoms, 9×9×9 k-mesh): from 9 s (bands at 45 k-points) to 30 s (bands at 320 k-points) on 4 vCPUs (Intel Xeon), summing to 93 s.", "BoltzTraP2, band interpolation and Boltzmann transport, 3 runs (4 atoms, 3 bands): from 5 s (104 irreducible k-points) to 6 s (45 irreducible k-points) on 4 vCPUs (AMD EPYC), summing to 16 s.", "Together these used 7.3 vCPU-minutes."]}}